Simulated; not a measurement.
{"formula": "Zn4TeSe3", "space_group": "P-43m", "property": "Raman spectrum", "method": {"name": "harmonic modes at Γ, from force constants by displacements in r²SCAN+rVV10, and Born charges and Raman tensors by perturbation theory in r²SCAN, with Placzek's formula for a powder's areas at 532 nm and 300 K, off resonance", "program": "The DFT code, with our own scripts for the modes, their symmetries and their areas", "known_error": "In our tests on 40 insulators, half of 110 measured Raman lines were met within 1.4%, and nine in ten within 7%; the line of largest area was the one that is measured strongest in 8 of 10 crystals (whose spectra we took from memory), and no efficiency was set against a measured one."}, "notes": ["Strongest means of largest area. Widths aren't calculated, and a narrow line may stand taller.", "Only a few kinds of bond are examined in naming a mode's motion, so it may also stretch others.", "The values leave out spin–orbit coupling.", "The remaining notes are on the crystal's structure and ground state.", "The gap in r²SCAN+rVV10 is typically 20 to 30% too narrow, by our tests.", "With spin–orbit coupling a gap in r²SCAN+rVV10 is usually too narrow, so it needn't be nearer the real one than the gap without."], "caution": "Some of these results are doubtful; see the notes after them.", "structure": {"cell": {"a": 5.754}, "sites": [["Zn", "4e", 0.2591, 0.2591, 0.2591], ["Te", "1a", 0, 0, 0], ["Se", "3c", 0, 0.5, 0.5]], "relaxed_in": "r²SCAN+rVV10", "starting_structure": "an ordered model of a disordered alloy, made by putting other elements into a structure from the Materials Project or the Crystallography Open Database and relaxing it with the learned potential PET-OMat"}, "values": {"lines_allowed_by_symmetry": 6, "strongest_line_cm-1": 202, "strongest_line_percent_of_area": 80, "strongest_line_efficiency_1e-9_per_cm_per_sr": 160, "total_efficiency_1e-9_per_cm_per_sr": 200, "lines": [{"frequency_cm-1": 65, "symmetry": "T2", "area_percent_of_strongest": 14, "kinetic_energy_and_motion": "Zn 53%, Te 29%, Se 18%"}, {"frequency_cm-1": 183, "symmetry": "T2", "area_percent_of_strongest": 5, "kinetic_energy_and_motion": "Se 60%, Te 32%"}, {"frequency_cm-1": 193, "symmetry": "E", "area_percent_of_strongest": 3, "kinetic_energy_and_motion": "Zn 100%; stretches Zn–Se"}, {"frequency_cm-1": 201, "symmetry": "T2", "area_percent_of_strongest": 4, "kinetic_energy_and_motion": "Zn 54%, Se 37%; stretches Zn–Se and Zn–Te"}, {"frequency_cm-1": 201, "symmetry": "T2", "area_percent_of_strongest": "<1", "kinetic_energy_and_motion": "Se 47%, Zn 43%; stretches Zn–Se"}, {"frequency_cm-1": 202, "symmetry": "A1", "area_percent_of_strongest": 100, "kinetic_energy_and_motion": "Zn 100%; stretches Zn–Te"}], "optical_modes_by_where_symmetry_allows_them": {"Raman": "A1 + E", "Raman and infrared": "4T2", "neither Raman nor infrared": "2T1"}, "mean_electronic_permittivity": 6.81}, "ground_state": {"method": "r²SCAN+rVV10", "program": "dft", "energy_above_hull_meV_per_atom": 20, "magnetic_order": "none"}, "notes_on_the_results": {"notes": ["In the vibration at 202 cm⁻¹, with the largest move of an atom taken as 0.1 Å, the first-order changes of length include +0.03 Å for Zn–Se (2.46 Å long) and −0.10 Å for Zn–Te (2.58 Å long).", "With a least direct gap of only 1.57 eV in r²SCAN+rVV10, the Raman strengths are rough, and in our test a gap of 1.2 eV gave ZnO the wrong strongest line. They grow fast as a gap narrows, so any error in the gap shows in them, and a laser of 2.33 eV that is near the real gap, or above it, gives other strengths, by resonance.", "Polar modes are given at their transverse frequencies, with only the Raman area that is scattered within about 15 cm⁻¹ of those. Their longitudinal and oblique waves scatter at other frequencies, up to 240 cm⁻¹, and are left out of the lines, the total and the shares.", "A separate calculation of its harmonic spectrum, by frozen waves, found no imaginary mode at its own wavevectors."]}, "run_times": {"this_property": ["r²SCAN+rVV10 finite-difference Γ-point phonons with their ground state (8 atoms, 5×5×5 k-mesh): 26 s on 16 vCPUs (AMD EPYC).", "r²SCAN DFPT permittivity and Born charges with their ground state (8 atoms, 5×5×5 k-mesh, 7×7×7 k-mesh for the density and further k-points of its own for the field's response): 69 s on 4 vCPUs (AMD EPYC).", "r²SCAN DFPT Raman tensors and χ⁽²⁾ with their ground state (8 atoms, 4×4×4 k-mesh, 7×7×7 k-mesh for the density and further k-points of its own for the field's response): 83 s on 16 vCPUs (AMD EPYC).", "Together these used 34 vCPU-minutes."]}}